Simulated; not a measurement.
{"formula": "Au2Zn", "space_group": "I4/mmm", "property": "Mössbauer parameters", "of": {"nucleus": "197Au"}, "method": {"name": "r²SCAN", "program": "dft", "known_error": "Those of linear gold(I) were 11 to 38% too small, and those of square-planar gold(III) up to 1.9 mm/s off, most of all where the measured one is near zero."}, "notes": ["Spin–orbit coupling is left out, which can move the gradients at and beside Au. In our tests it moved some heavy elements' by next to nothing, and Bi's in Bi₂Se₃ by over half."], "values": {"sites": {"Au": {"isomer_shift_mm_per_s": null, "quadrupole_splitting_mm_per_s": 0.35, "Vzz_1e21_V_per_m2": 3.28, "asymmetry": 0, "Vzz_axis": "along c"}}}, "structure": {"cell": {"a": 3.013, "c": 10.744}, "sites": [["Au", "4e", 0, 0, 0.3458], ["Zn", "2a", 0, 0, 0]], "relaxed_in": "r²SCAN", "starting_structure": "a calculated one from the Alexandria database"}, "ground_state": {"method": "r²SCAN", "program": "dft", "energy_above_hull_meV_per_atom": 7, "magnetic_order": "none"}, "notes_on_the_results": {"notes": ["The parameters are for atoms at rest. Velocities are for the γ ray of 77.3 keV. The splitting has the sign of eQVzz, for the ground level's tabulated quadrupole moment Q of +547 mb (Stone, IAEA, INDC(NDS)-0833, 2021).", "At Au the isomer shift comes out as +0.82 mm/s.", "By Löwdin's projections in the DFT code, Au's d orbitals hold 9.79 electrons, and dxy + dx²−y² − (dxz + dyz)/2 − dz² is 0.00, with z along the axis of Vzz. These counts move charge from anions to cations, so they compare only between sites with like neighbours, and to about 0.03 electron. A positive imbalance makes Vzz more positive, but uneven p orbitals, which aren't counted, often outweigh it.", "The isomer shift is against a source in Pt, from the density at the nucleus by a straight line that is fitted to the measured shifts of 12 sites. It misses those by nearly a fifth of their range, so the shift isn't given as a value.", "The remaining notes are on the crystal's structure and ground state.", "The crystal's relaxation began in space group Cmcm with 6 atoms in the primitive cell, and ended within 0.03 Å of the higher symmetry of space group I4/mmm."]}, "run_times": {"this_property": ["r²SCAN single point with electric field gradients (3 atoms, 21,600 k-points): 27 s on 4 vCPUs (Intel Xeon).", "r²SCAN single point with electric field gradients on a coarser k-mesh as a check (3 atoms, 8,000 k-points): 30 s on 4 vCPUs (Intel Xeon).", "r²SCAN single point (3 atoms, 4,608 k-points): 24 s on 4 vCPUs (Intel Xeon).", "Together these used 5.4 vCPU-minutes."]}}